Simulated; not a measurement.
{"formula": "SrAg2V4O12", "space_group": "P4/nbm", "property": "lattice thermal conductivity", "of": {"temperature_K": 600}, "method": {"name": "the phonons' Boltzmann equation with three-phonon, four-phonon and isotope scattering, and wave-like tunnelling between branches, on forces from r²SCAN", "program": "The DFT code, phono3py 4.13 and FourPhonon 1.3, with our own scripts for the force constants", "known_error": "In our tests near 300 K, some in PBEsol, crystals that were too anharmonic for this method or had imaginary modes came out at 0.3 to 4 times the measured value."}, "notes": ["The crystal is taken as perfectly ordered, and any mixing of its elements on one kind of site, as in a solid solution, would usually lower the conductivity, and greatly if their masses differ widely.", "An element's sites are numbered in the order in which the structure lists them.", "Wavevectors q are in the reciprocal axes of the conventional cell.", "The remaining notes are on the crystal's structure and ground state.", "r²SCAN puts Cu's and Ag's filled d levels too high, so such a compound's gap is typically 0.8 to 1.5 eV too narrow, and can close."], "caution": "Some of these results are doubtful; see the notes after them.", "values": {"conductivity_W_per_m_K": null}, "structure": {"origin_choice": 2, "cell": {"a": 10.543, "c": 4.976}, "sites": [["Ag", "4e", 0, 0, 0], ["Sr", "2a", 0.25, 0.25, 0], ["V", "8l", 0.5332, 0.25, 0.5], ["O", "8m", 0.1336, 0.8664, 0.3458], ["O", "16n", 0.0529, 0.1796, 0.2652]], "relaxed_in": "r²SCAN", "starting_structure": "a calculated one from the Materials Project"}, "ground_state": {"method": "r²SCAN", "program": "dft", "energy_above_hull_meV_per_atom": 0, "magnetic_order": "none"}, "notes_on_the_results": {"notes": ["The conductivity isn't settled, since at 600 K the calculated widths of its phonons are on average 8.6% of their frequencies, and we trust this perturbation theory only up to 8%. The fitted force constants give no imaginary phonon.", "The solution itself came to 1.01 W/(m K), as a mean over directions. That and the figures below may be far off, and count as no values. In our tests, crystals that were too anharmonic mostly came out at 0.4 to 0.9 times their measured conductivities, but CuI at 4 times. The force constants were fitted to the forces in 38 randomly displaced supercells, with Born charges found by perturbation theory with r²SCAN.", "By direction, the solution came to 1.03 W/(m K) in the plane of a and b, and 0.96 along c.", "The heat capacity is 2.59 MJ/(m³ K). In displacements as large as classical thermal motion's, the cubic forces are 22% of the harmonic ones. The strongest bonds set that figure, which says little of a loosely held atom. Over all the modes, most of which carry little heat, the phonons' widths are on average 8.6% of their frequencies. Four-phonon collisions make 27% of the scattering of those that carry the heat.", "Half of the heat is carried by phonons below 46 cm⁻¹, and nine tenths below 760, in a spectrum that reaches 974 and whose widest gap runs from 380 to 518. Half is carried by free paths of over 2.8 nm, in modes that hold 1.2% of the heat capacity. Half is carried by phonons that are faster than 1.9 km/s, and half by those that live longer than 1.7 ps. These medians follow whichever modes still carry the heat, so more scattering can raise them.", "By frequency, in steps of 100 cm⁻¹ from zero, the shares of the heat are 69, 12, 5, 3, 0, 0, 0, 3 and 5%, with 2% above 900. By branch, counted from the lowest at each wavevector, the first 6 carry 24, 16, 7, 6, 1 and 1%, and the other 108 together 45%.", "These are the 8 modes with the largest shares of the heat on this mesh of 81 wavevectors, each with its number of equivalent wavevectors, its frequency, speed and lifetime, and their joint share: branch 1 at q = (1/3, 0, 1/9), ×8, 26 cm⁻¹, 1.9 km/s, 5.9 ps, 6.6%; branch 3 at q = (0, 0, 1/9), ×2, 31 cm⁻¹, 4.0 km/s, 6.8 ps, 5.8%; branch 2 at q = (1/3, 0, 1/9), ×8, 30 cm⁻¹, 2.4 km/s, 3.2 ps, 5.3%; branch 1 at q = (1/3, 0, 0), ×4, 24 cm⁻¹, 2.3 km/s, 4.5 ps, 4.5%; branch 4 at q = (1/3, 0, 0), ×4, 46 cm⁻¹, 3.4 km/s, 1.9 ps, 4.2%; branch 1 at q = (1/3, 1/3, 1/9), ×8, 36 cm⁻¹, 2.1 km/s, 3.0 ps, 3.4%; branch 2 at q = (1/3, 0, 0), ×4, 24 cm⁻¹, 2.1 km/s, 3.8 ps, 3.1%; branch 1 at q = (1/3, 1/3, 2/9), ×8, 41 cm⁻¹, 1.6 km/s, 4.6 ps, 2.5%. The modes nearest Γ also stand for the longer waves that the mesh misses, so their shares, and those of the lowest frequencies, depend on the mesh. The four-phonon rates are sampled at random, so the lifetime and share of a mode that is scattered mostly that way can be far off.", "It would be 19% higher without four-phonon scattering, 1% higher with one isotope of each element, and the same by relaxation times. Tunnelling between modes gives 58% of it, or 0.58 W/(m K), which is left out of the shares of the heat above. Our own correction for the longest sound waves, which phono3py's mesh samples poorly, gives 6% of the conductivity. In grains of 100 nm, whose walls scatter every phonon, it is 0.98 W/(m K), or 97% as much. Of the heat in those grains, tunnelling aside, half is carried below 50 cm⁻¹ and nine tenths below 771, and the lowest three branches carry 45%. With the bulk crystal's tunnelling, the conductivity within such a grain is 1.01 W/(m K) along a, 1.01 along b and 0.93 along c. Tunnelling isn't calculated again for the mean values without four-phonon scattering, with one isotope of each element and in grains, but is held at 0.58 W/(m K).", "By the fitted force constants, the lowest optical mode at Γ is 39 cm⁻¹, with 58% of its kinetic energy on O (50% on O2), 29% on V and 14% on Sr; and the lowest mode of the waves that double the cell, at X, is 33 cm⁻¹, with 33% of its kinetic energy on Ag, 30% on O (21% on O2), 26% on V and 11% on Sr. Under 40 cm⁻¹ the fit can be off by tens of cm⁻¹, and can hide a weak instability.", "At 600 K its phonons are strongly damped. Heat then also shifts their frequencies, which is left out, and can change the value by a third or more.", "A separate calculation of its harmonic spectrum, by frozen waves, found no imaginary mode at its own wavevectors."]}, "run_times": {"this_property": ["Drawing of randomly displaced supercells: 2 s on 4 vCPUs (Intel Xeon).", "r²SCAN single point, 38 runs: from 14 s (152 atoms, 1 k-point) to 98 s (190 atoms, 4 k-points) on 16 vCPUs (AMD EPYC), summing to 22 min.", "r²SCAN single point, 4 runs (114 atoms, 1 k-point): 32 to 34 s each on 4 vCPUs (AMD EPYC), summing to 2.2 min.", "r²SCAN DFPT permittivity and Born charges with their ground state (38 atoms, 32 k-points, further k-points of its own for the field's response): 46 s on 16 vCPUs (AMD EPYC).", "phono3py and FourPhonon, phonon Boltzmann transport with three-phonon scattering and randomly sampled four-phonon processes, after a fit of force constants to given forces (38 atoms, 81 three-phonon q-points): 2.5 min on 16 vCPUs (AMD EPYC).", "Together these used 6.9 vCPU-hours."]}}